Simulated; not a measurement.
{"formula": "AuIrS4", "space_group": "P2/m", "property": "relaxed structure and formation energy", "method": {"name": "r²SCAN", "program": "dft", "known_error": "On compounds other than oxides and halides in our tests, it missed measured formation enthalpies by 0.06 eV per atom and volumes by 1.6% on average. Its competing phases and elements may have used any of our builds. Put on one zero, their energies agreed within 0.13 meV per atom in nine of ten, but about one magnetic run in fifty ended in another state."}, "notes": ["A learned potential took the relaxation's first steps, and DFT finished it. No distortion of lower symmetry was looked for, except any that an order of spins or orbitals brings, so the crystal may be unstable against one.", "The values with spin–orbit coupling rest on a further run, with no atom moved. All the others leave it out.", "The hull is built from a list of measured and predicted phases of these elements, in the same method. Most of those were relaxed by a learned potential and then loosely by DFT, which in a few left the potential's cell as it was.", "In our tests the cohesive energies of 22 transition metals missed by 0.4 eV per atom on average, and a compound carries its elements' errors in proportion.", "A label such as S1 counts that element's sites, in the structure's order.", "The formation energy is relative to fcc Au, fcc Ir and orthorhombic S₈.", "Our list of phases has no other structure of this formula, so none was compared."], "caution": "Some of these results are doubtful; see the notes after them.", "structure": {"cell": {"a": 4.545, "b": 3.564, "c": 7.016, "beta": 91.59}, "sites": [["Au", "1a", 0, 0, 0], ["Ir", "1f", 0, 0.5, 0.5], ["S", "2m", 0.3108, 0, 0.4078], ["S", "2n", 0.1973, 0.5, 0.8167]], "relaxed_in": "r²SCAN", "before_relaxation": {"source": "a guess, made by putting other elements into another crystal's structure, and relaxing or resizing it with learned potentials", "space_group": "P2/m", "cell": {"a": 4.512, "b": 3.574, "c": 7.037, "beta": 90.85}, "sites": [["Au", "1a", 0, 0, 0], ["Ir", "1f", 0, 0.5, 0.5], ["S", "2m", 0.3123, 0, 0.4086], ["S", "2n", 0.1991, 0.5, 0.8157]]}}, "values": {"formation_energy_eV_per_atom": -0.325, "energy_above_hull_meV_per_atom": 0, "cohesive_energy_eV_per_atom": 4.05, "band_gap_eV": 0.62, "gap_is_direct": false, "least_direct_gap_eV": 0.95, "density_g_per_cm3": 7.56, "volume_Å3_per_atom": 18.94, "magnetic_order": "none", "formation_energy_with_spin_orbit_eV_per_atom": -0.331, "band_gap_with_spin_orbit_eV": 0.65, "least_direct_gap_with_spin_orbit_eV": 0.98, "dimensions_of_bonding": 3, "is_polar": false, "nearest_neighbours_Å": {"S–S": 2.12, "Ir–S": 2.37, "Au–S": 2.39}, "neighbours": {"Au": "6 S (4 at 2.39 and 2 at 3.16 Å) [AuS₄ square, angles 83 to 97°]", "Ir": "6 S at 2.37 Å [IrS₆ octahedron, angles 83 to 97°]", "S1": "1 S at 2.12 Å, 2 Ir at 2.37 Å and 1 Au at 3.16 Å", "S2": "1 Ir at 2.37 Å and 2 Au at 2.39 Å"}, "shortest_distances_of_other_pairs_Å": {"Au–Au": 3.56, "Ir–Ir": 3.56, "Au–Ir": 3.93}, "lowest_mixture_of_other_formulas": [{"formula": "Ir3S8", "space_group": "R-3", "share_of_atoms": 0.611, "formation_energy_eV_per_atom": -0.439, "structure_is_from": "the Materials Project"}, {"formula": "AuS", "space_group": "C2/m", "share_of_atoms": 0.333, "formation_energy_eV_per_atom": -0.126, "structure_is_from": "our own calculations"}, {"formula": "S", "share_of_atoms": 0.056}], "energy_above_that_mixture_meV_per_atom": -15}, "notes_on_the_results": {"notes": ["With a gap as narrow as this crystal's, r²SCAN can put the wrong valley lowest, as it does in Ge.", "Through its 6 S, Au shares edges with 2 Au and 4 Ir. Through its 6 S, Ir shares edges with 4 Au and 2 Ir.", "The relaxed crystal is itself among the listed phases, one built by analogy with a form of AuIrSe₄.", "No moments survive from a start with parallel spins.", "The band gap is indirect, from the zone-boundary point k = (0.5, 0, −0.5) to a point near k = (0.33, 0.25, −0.33). The least direct gap lies at a point near k = (0.31, 0.19, −0.44). Here k is in the reciprocal axes of the conventional cell.", "At its size, the gap in r²SCAN is typically 20 to 40% too narrow, by our tests, and can be under half the real one."]}, "run_times": {"relaxation_and_ground_state": ["The learned potential PET-MAD, first guess at the structure, which DFT may not use (6 atoms): 17 s on 4 vCPUs (AMD EPYC).", "r²SCAN single point, 4 runs (6 atoms): from 10 s (80 k-points, spin-polarised) to 23 s (336 k-points) on 4 vCPUs (Intel Xeon), summing to 62 s.", "r²SCAN relaxation (6 atoms, 160 k-points, 6 steps): 32 s on 4 vCPUs (Intel Xeon).", "r²SCAN single point with band energies, 3 runs (6 atoms, 180 k-points): from 12 s (bands at 15 k-points) to 18 s (bands at 44 k-points) on 4 vCPUs (Intel Xeon), summing to 45 s.", "r²SCAN+SOC single point with band energies (6 atoms, 108 k-points, bands at 15 k-points): 4 s on 16 vCPUs (AMD EPYC).", "Together these used 11 vCPU-minutes."]}}